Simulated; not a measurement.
{"formula": "AgAuCl4", "space_group": "C2/c", "property": "point defect", "of": {"defect": "Cd on Ag's site"}, "method": {"name": "r²SCAN+rVV10 supercell at one k-point, searched from several starting structures in PBEsol, corrected for its size, and set against HSE06's band edges", "program": "VASP 6.6.1, with our DFT code for the band edges and the permittivity, and pydefect 0.10.1 for the correction"}, "notes": ["Charges from +1 to −1 were calculated, in a supercell of 60 atoms whose images lie 11.8 Å apart. There, at one mean-value k-point, away from Γ, VASP relaxed ten defect structures with PBEsol, and then, with r²SCAN+rVV10, the best at each charge that the defect held. A relaxation stops, often at its first step in the second functional, once it is predicted to gain under 4 meV more in the first or 8 meV in the second, and that gain is counted. One that runs out of steps may have up to 50 meV left. The size correction (after Kumagai and Oba) uses a static permittivity of 5.8 to 8.4 by axis.", "Only the nearest neighbours are listed, so longer bonds may be left out.", "The remaining notes are on the crystal's structure and ground state.", "r²SCAN+rVV10 puts Cu's and Ag's filled d levels too high, so such a compound's gap is typically 1 to 2 eV too narrow, and can close."], "caution": "Some of these results are doubtful; see the notes after them.", "values": {"host_band_gap_eV": 1.77, "stable_charges": [1, 0], "further_charges_may_be_stable": true, "transition_levels": [{"charges": "+1/0", "above_valence_band_eV": null, "below_conduction_band_eV": null}], "formation_energy_with_fermi_level_at_valence_band_top_eV": {"+1": -0.43, "0": null}, "formation_energy_with_fermi_level_in_mid_gap_eV": 0.46, "growth_for_these_energies": {"chemical_potentials_from_elements_at_0_K_eV": {"Cd": -2.89, "Ag": -0.65}, "in_equilibrium_with": ["elemental Au", "solid AgCl from the Materials Project", "solid CdCl₂ from the Materials Project"]}, "unpaired_electrons": {"+1": 0, "0": 1}}, "structure": {"cell": {"a": 12.405, "b": 4.024, "c": 13.041, "beta": 117.84}, "sites": [["Ag", "4e", 0, 0.4836, 0.25], ["Au", "4a", 0, 0, 0], ["Cl", "8f", 0.1206, 0.016, 0.4087], ["Cl", "8f", 0.1404, 0.3197, 0.6502]], "relaxed_in": "r²SCAN+rVV10", "starting_structure": "a measured one from the Crystallography Open Database"}, "ground_state": {"method": "r²SCAN+rVV10", "program": "our DFT code", "energy_above_hull_meV_per_atom": 0, "magnetic_order": "none"}, "notes_on_the_results": {"notes": ["Aligned by the mean electrostatic potential, HSE06's valence-band top lies 0.74 eV below r²SCAN+rVV10's, and its conduction-band bottom 0.36 eV above r²SCAN+rVV10's, whose gap is 0.67 eV with the supercell's settings. These values leave out spin–orbit coupling, which widens the ground state's gap by 0.03 eV. Unless it is said below, a deep level stays put while those edges move, so its depth changes by that edge's shift.", "It isn't known whether the defect can turn negative.", "At a charge of +1, it has 6 Cl at 2.63 to 2.70 Å, where Ag had 6 Cl at 2.68 to 2.87 Å. At a charge of 0 the defect has the localised electron. 39% of its orbital is on one Au, with 50% in all on four Cl nearby. The Au's 4 bonds to Cl, of 2.30 to 2.33 Å, lengthen by 0.09 Å.", "By these energies the crystal can't form from Cl₂ at 1000 K and 1 bar (−1.20 eV for Cl), so the growth that needs the least of that gas is taken, whether or not it is the best.", "The following capture's numbers are only for information, and aren't settled, since the energy of one of its two charges isn't. At a charge of 0 the defect can capture a hole from the valence-band top, which frees 0.95 eV. The atoms then move, by 3.5 amu^½ Å in mass-weighted distance, and give 0.37 eV to phonons, so the emission peaks at 0.59 eV. Of that relaxation, 0.08 eV is the correction for the cell's size, mostly for the ions' polarisation beyond it. The motion and its forces are only those within the cell. By the forces that set off that motion, the phonons' mean energy is 27 meV, and so the Huang–Rhys factor is 13. That makes the band 0.24 eV wide at half its height in the cold, and 0.34 eV at 300 K. The two states' parabolas cross 0.23 eV up, which is the classical barrier to capture without light. Any error in HSE06's gap passes into these energies.", "At a charge of −1 the extra electrons spread widely from each of the search's usual starting structures that settled in PBEsol, whose conduction band lies too low. A DX centre isn't ruled out.", "At a charge of 0 the electron is loosely trapped. In our tests such ones came out up to 1.1 eV deeper than in HSE06, so that charge's energy and levels aren't settled.", "These numbers aren't settled, and are only for information. With the Fermi level at the valence-band top, the formation energy came out at 0.52 eV at a charge of 0. A localised carrier's energy is from an orbital of the distorted cell without it, and moves with its band edge from r²SCAN to HSE06. Counted from the valence-band top, the runs put the level (+1/0) at 0.95 eV.", "With the Fermi level less than 0.43 eV above the valence-band top its energy is below zero, so it would form until it had pushed the Fermi level back."], "on_the_method": {"known_error": "Twenty donors' levels were 0.15 eV from measured ones on average, but the seven deeper than 0.1 eV were 0.4 off and the worst 1.4; formation energies were 0.5 eV off for Schottky and Frenkel pairs, nearly all in halides, and a like calculation of neutral oxygen vacancies was 0.8 eV off."}}, "run_times": {"this_property": ["Our DFT code, r²SCAN single point, 2 runs (12 atoms): 18 s (36 k-points) and 40 s (162 k-points) on 4 vCPUs (AMD EPYC).", "Our DFT code, r²SCAN single point with band energies (12 atoms, 108 k-points, bands at 146 k-points): 13 s on 16 vCPUs (AMD EPYC).", "Our DFT code, r²SCAN single point with band energies (12 atoms, 108 k-points, bands at 5 k-points): 27 s on 4 vCPUs (AMD EPYC).", "Our DFT code, HSE06 single point with band energies (12 atoms, 64 k-points, bands at 1 k-point): 3.6 min on 16 vCPUs (Intel Xeon).", "Our DFT code, r²SCAN single point with band energies (12 atoms, 100 k-points, bands at 4 k-points): 12 s on 4 vCPUs (Intel Xeon).", "Our DFT code, r²SCAN DFPT Γ-point phonons, permittivity and Born charges with their ground state (12 atoms, 162 k-points, further k-points of its own for the field's response): 90 s on 16 vCPUs (Intel Xeon).", "pydefect, finite-size charge corrections, 15 runs: 2 to 5 s each on 4 vCPUs, summing to 42 s.", "Its runs, timed or not, include those on the perfect crystal, and any on an element, but not those behind its hull of competing phases."]}}